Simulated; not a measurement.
{"formula": "Na2AgNbSe4", "space_group": "I-42m", "property": "electric field gradients and quadrupole couplings", "method": {"name": "r²SCAN", "program": "dft", "known_error": "In our tests on 74 crystals, 83 quadrupole couplings of various elements lay typically 10% from the measured ones, and within 25% four times in five, though small ones can be far off."}, "notes": ["The gradients are for atoms at rest. Vzz is the tensor's principal value of largest size. A coupling is the size of eQVzz/h, for the isotope's tabulated quadrupole moment Q (Stone, IAEA, INDC(NDS)-0833, 2021).", "The remaining notes are on the crystal's structure and ground state.", "r²SCAN puts Cu's and Ag's filled d levels too high, so such a compound's gap is typically 0.6 to 1.1 eV too narrow, and can close."], "caution": "Some of these results are doubtful; see the notes after them.", "values": {"sites": {"Na": {"Vzz_1e21_V_per_m2": 0.61, "asymmetry": 1.0, "isotope": "23Na", "quadrupole_coupling_size_MHz": 1.53, "highest_NQR_line_MHz": 0.883}, "Ag": {"Vzz_1e21_V_per_m2": -4.79, "asymmetry": 0.0}, "Nb": {"Vzz_1e21_V_per_m2": -0.97, "asymmetry": 0.0, "isotope": "93Nb", "quadrupole_coupling_size_MHz": 7.54, "highest_NQR_line_MHz": 1.26}, "Se": {"Vzz_1e21_V_per_m2": 4.68, "asymmetry": 0.46}}}, "structure": {"cell": {"a": 7.683, "c": 6.618}, "sites": [["Na", "4c", 0, 0.5, 0], ["Ag", "2a", 0, 0, 0], ["Nb", "2b", 0, 0, 0.5], ["Se", "8i", 0.1807, 0.1807, 0.2847]], "relaxed_in": "r²SCAN", "starting_structure": "a calculated one from the Alexandria database"}, "ground_state": {"method": "r²SCAN", "program": "dft", "energy_above_hull_meV_per_atom": 38, "magnetic_order": "none"}, "notes_on_the_results": {"notes": ["Where the asymmetry is near 1, Vzz's sign and axis say little."]}, "run_times": {"this_property": ["r²SCAN single point with electric field gradients (8 atoms, 192 k-points): 7 s on 4 vCPUs (AMD EPYC)."]}}